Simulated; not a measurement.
{"formula": "KGdSiS4", "space_group": "P2_1", "property": "relaxed structure and formation energy", "method": {"name": "r²SCAN+rVV10", "program": "dft"}, "notes": ["A learned potential took the relaxation's first steps, and DFT finished it. No distortion of lower symmetry was looked for, except any that an order of spins or orbitals brings, so the crystal may be unstable against one.", "The hull is built from a list of measured and predicted phases of these elements, in the same method. Most of those were relaxed by a learned potential and then loosely by DFT, which in a few left the potential's cell as it was.", "A label such as S1 counts that element's sites, in the structure's order.", "The gap in r²SCAN+rVV10 is typically 20 to 30% too narrow, by our tests.", "r²SCAN+rVV10 can choose the wrong magnetic order, or give one to a crystal that really has none."], "caution": "Some of these results are doubtful; see the notes after them.", "structure": {"cell": {"a": 6.402, "b": 6.585, "c": 8.503, "beta": 107.82}, "sites": [["K", "2a", 0.2299, 0, 0.4348], ["Gd", "2a", 0.2703, 0.9824, 0.949], ["Si", "2a", 0.2821, 0.5166, 0.1803], ["S", "2a", 0.0864, 0.5159, 0.3377], ["S", "2a", 0.0847, 0.5641, 0.932], ["S", "2a", 0.48, 0.2513, 0.2099], ["S", "2a", 0.4791, 0.2516, 0.773]], "relaxed_in": "r²SCAN+rVV10", "before_relaxation": {"source": "a calculated one from the Open Quantum Materials Database", "space_group": "P2_1", "cell": {"a": 6.455, "b": 6.631, "c": 8.67, "beta": 107.36}, "sites": [["K", "2a", 0.2299, 0, 0.4346], ["Gd", "2a", 0.2709, 0.9818, 0.9501], ["Si", "2a", 0.2775, 0.519, 0.1752], ["S", "2a", 0.0812, 0.5171, 0.3307], ["S", "2a", 0.0822, 0.5735, 0.9331], ["S", "2a", 0.4741, 0.2527, 0.2025], ["S", "2a", 0.481, 0.2501, 0.7765]]}}, "values": {"formation_energy_eV_per_atom": -1.644, "energy_above_hull_meV_per_atom": 0, "cohesive_energy_eV_per_atom": 4.84, "band_gap_eV": 2.98, "gap_is_direct": false, "least_direct_gap_eV": 3.0, "density_g_per_cm3": 3.43, "volume_Å3_per_atom": 24.37, "magnetic_order": "antiferromagnetic", "kind_of_order_is_decided_in_this_method": false, "net_moment_μB_per_formula_unit": 0.0, "dimensions_of_bonding": 3, "is_polar": true, "nearest_neighbours_Å": {"Si–S": 2.09, "Gd–S": 2.79, "K–S": 3.18}, "neighbours": {"K": "8 S at 3.18 to 3.55 Å [1 more S at 4.21 Å]", "Gd": "7 S at 2.79 to 2.99 Å", "Si": "4 S (1 at 2.09 and 3 at 2.13 Å) [SiS₄ tetrahedron, angles 102 to 115°]", "S1": "1 Si at 2.09 Å, 1 Gd at 2.79 Å and 3 K (1 at 3.20, 1 at 3.35 and 1 at 3.55 Å)", "S2": "1 Si at 2.13 Å, 2 Gd at 2.81 and 2.99 Å and 1 K at 3.18 Å", "S3 and S4": "1 Si at 2.13 Å, 2 Gd at 2.83 to 2.90 Å and 2 K at 3.28 to 3.44 Å"}, "shortest_distances_of_other_pairs_Å": {"Gd–Si": 3.37, "K–Si": 3.77}, "lowest_mixture_of_other_formulas": [{"formula": "K2Si2S5", "space_group": "C2/c", "share_of_atoms": 0.643, "formation_energy_eV_per_atom": -1.167, "structure_is_from": "OQMD"}, {"formula": "Gd2S3", "space_group": "Pnma", "share_of_atoms": 0.357, "formation_energy_eV_per_atom": -2.392, "structure_is_from": "the Materials Project"}], "energy_above_that_mixture_meV_per_atom": -40}, "notes_on_the_results": {"notes": ["The lowest orders that were compared lie within 1 meV per magnetic atom of each other, so in this method the crystal would order only below about 10 K, if at all, unless other pairs of spins couple more strongly.", "Through its 7 S, Gd shares edges with 2 Gd and 3 Si, and corners with 2 Gd and 1 Si. Through its 4 S, Si shares edges with 3 Gd, and a corner with 1 Gd. That count leaves out K.", "The formation energy is relative to bcc K, ferromagnetic hcp Gd, diamond Si and orthorhombic S₈.", "Another structure of this formula, one built by analogy with a form of KLaSiS₄, in space group P2_1/m, lies 7 meV per atom above the crystal.", "The relaxed crystal is itself among the listed phases, one built by analogy with a form of KYSiS₄.", "The magnetic order is undecided, since the lowest states are too close to rank with confidence.", "The band gap is indirect, from Γ to the zone-boundary point k = (0.5, 0.5, 0). The least direct gap lies at Γ. Here k is in the reciprocal axes of the conventional cell."], "on_the_method": {"known_error": "On compounds with a large volume per atom in our tests, it missed measured formation enthalpies by 0.06 eV per atom and volumes by 1.7% on average. Its competing phases and elements may have used any of our builds. Put on one zero, their energies agreed within 0.13 meV per atom in nine of ten, but about one magnetic run in fifty ended in another state."}}, "run_times": {"relaxation_and_ground_state": ["The learned potential PET-OMat, first guess at the structure, which DFT may not use (14 atoms): 8 s on 4 vCPUs (AMD EPYC).", "r²SCAN+rVV10 single point, 5 runs (14 atoms, spin-polarised): from 29 s (30 k-points, light settings) to 38 s (36 k-points, light settings) on 4 vCPUs (Intel Xeon), summing to 2.8 min.", "r²SCAN+rVV10 single point, 11 runs (spin-polarised): from 6 s (14 atoms, 30 k-points, light settings) to 29 s (14 atoms, 120 k-points) on 16 vCPUs, summing to 2.9 min.", "r²SCAN+rVV10 relaxation (14 atoms, 30 k-points, spin-polarised, 6 steps): 16 s on 16 vCPUs (Intel Xeon).", "r²SCAN+rVV10 single point with band energies, 2 runs (14 atoms, 120 k-points, spin-polarised): 32 s (bands at 36 k-points) and 50 s (bands at 113 k-points) on 16 vCPUs (Intel Xeon).", "Together these used 85 vCPU-minutes."]}}